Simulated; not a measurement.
{"formula": "C19H17NS", "space_group": "P-1", "property": "electric field gradients and quadrupole couplings", "method": {"name": "r²SCAN+rVV10", "program": "dft", "known_error": "In our tests on 74 crystals, 83 quadrupole couplings of various elements lay typically 10% from the measured ones, and within 25% four times in five, though small ones can be far off."}, "notes": ["The gradients are for atoms at rest. Vzz is the tensor's principal value of largest size. A coupling is the size of eQVzz/h, for the isotope's tabulated quadrupole moment Q (Stone, IAEA, INDC(NDS)-0833, 2021). A site's number counts its element's sites in the structure's order.", "Our tests had no ²H, and no ¹⁴N in a molecule. Where water or a CH₃, NH₃ or NH₄ group turns, a measured coupling is an average, and can be far smaller.", "The remaining notes are on the crystal's structure and ground state.", "In a crystal of molecules, the gap in r²SCAN+rVV10 was typically 35 to 45% narrower than by G₀W₀ in our tests."], "values": {"sites": {"C1": {"Vzz_1e21_V_per_m2": 2.91, "asymmetry": 0.19}, "C2": {"Vzz_1e21_V_per_m2": 3.25, "asymmetry": 0.02}, "C3": {"Vzz_1e21_V_per_m2": 3.06, "asymmetry": 0.1}, "C4": {"Vzz_1e21_V_per_m2": 2.65, "asymmetry": 0.22}, "C5": {"Vzz_1e21_V_per_m2": 3.05, "asymmetry": 0.11}, "C6": {"Vzz_1e21_V_per_m2": 2.96, "asymmetry": 0.17}, "C7": {"Vzz_1e21_V_per_m2": 2.95, "asymmetry": 0.17}, "C8": {"Vzz_1e21_V_per_m2": 2.67, "asymmetry": 0.18}, "C9": {"Vzz_1e21_V_per_m2": 2.91, "asymmetry": 0.16}, "C10": {"Vzz_1e21_V_per_m2": 3.02, "asymmetry": 0.11}, "C11": {"Vzz_1e21_V_per_m2": 2.39, "asymmetry": 0.66}, "C12": {"Vzz_1e21_V_per_m2": 2.98, "asymmetry": 0.13}, "C13": {"Vzz_1e21_V_per_m2": 3.08, "asymmetry": 0.1}, "C14": {"Vzz_1e21_V_per_m2": 2.38, "asymmetry": 0.72}, "C15": {"Vzz_1e21_V_per_m2": 2.9, "asymmetry": 0.09}, "C16": {"Vzz_1e21_V_per_m2": 2.31, "asymmetry": 0.74}, "C17": {"Vzz_1e21_V_per_m2": 1.55, "asymmetry": 0.16}, "C18": {"Vzz_1e21_V_per_m2": 3.0, "asymmetry": 0.15}, "C19": {"Vzz_1e21_V_per_m2": 2.98, "asymmetry": 0.11}, "H1": {"Vzz_1e21_V_per_m2": 2.87, "asymmetry": 0.07, "isotope": "2H", "quadrupole_coupling_size_MHz": 0.199, "highest_NQR_line_MHz": 0.152}, "H2": {"Vzz_1e21_V_per_m2": 2.87, "asymmetry": 0.06, "isotope": "2H", "quadrupole_coupling_size_MHz": 0.199, "highest_NQR_line_MHz": 0.152}, "H3": {"Vzz_1e21_V_per_m2": 2.89, "asymmetry": 0.07, "isotope": "2H", "quadrupole_coupling_size_MHz": 0.199, "highest_NQR_line_MHz": 0.153}, "H4": {"Vzz_1e21_V_per_m2": 2.83, "asymmetry": 0.05, "isotope": "2H", "quadrupole_coupling_size_MHz": 0.196, "highest_NQR_line_MHz": 0.149}, "H5": {"Vzz_1e21_V_per_m2": 2.84, "asymmetry": 0.06, "isotope": "2H", "quadrupole_coupling_size_MHz": 0.196, "highest_NQR_line_MHz": 0.15}, "H6": {"Vzz_1e21_V_per_m2": 2.92, "asymmetry": 0.06, "isotope": "2H", "quadrupole_coupling_size_MHz": 0.202, "highest_NQR_line_MHz": 0.154}, "H7": {"Vzz_1e21_V_per_m2": 2.9, "asymmetry": 0.07, "isotope": "2H", "quadrupole_coupling_size_MHz": 0.2, "highest_NQR_line_MHz": 0.154}, "H8": {"Vzz_1e21_V_per_m2": 2.91, "asymmetry": 0.07, "isotope": "2H", "quadrupole_coupling_size_MHz": 0.201, "highest_NQR_line_MHz": 0.154}, "H9": {"Vzz_1e21_V_per_m2": 3.62, "asymmetry": 0.16, "isotope": "2H", "quadrupole_coupling_size_MHz": 0.25, "highest_NQR_line_MHz": 0.198}, "H10": {"Vzz_1e21_V_per_m2": 2.86, "asymmetry": 0.06, "isotope": "2H", "quadrupole_coupling_size_MHz": 0.198, "highest_NQR_line_MHz": 0.151}, "H11": {"Vzz_1e21_V_per_m2": 2.89, "asymmetry": 0.06, "isotope": "2H", "quadrupole_coupling_size_MHz": 0.2, "highest_NQR_line_MHz": 0.153}, "H12": {"Vzz_1e21_V_per_m2": 3.51, "asymmetry": 0.16, "isotope": "2H", "quadrupole_coupling_size_MHz": 0.242, "highest_NQR_line_MHz": 0.191}, "H13": {"Vzz_1e21_V_per_m2": 2.82, "asymmetry": 0.05, "isotope": "2H", "quadrupole_coupling_size_MHz": 0.195, "highest_NQR_line_MHz": 0.149}, "H14": {"Vzz_1e21_V_per_m2": 2.88, "asymmetry": 0.06, "isotope": "2H", "quadrupole_coupling_size_MHz": 0.199, "highest_NQR_line_MHz": 0.152}, "H15": {"Vzz_1e21_V_per_m2": 2.87, "asymmetry": 0.06, "isotope": "2H", "quadrupole_coupling_size_MHz": 0.198, "highest_NQR_line_MHz": 0.152}, "H16": {"Vzz_1e21_V_per_m2": 2.85, "asymmetry": 0.07, "isotope": "2H", "quadrupole_coupling_size_MHz": 0.197, "highest_NQR_line_MHz": 0.151}, "H17": {"Vzz_1e21_V_per_m2": 2.84, "asymmetry": 0.07, "isotope": "2H", "quadrupole_coupling_size_MHz": 0.196, "highest_NQR_line_MHz": 0.15}, "N": {"Vzz_1e21_V_per_m2": -9.65, "asymmetry": 0.48, "Vzz_axis": "at 70° to the line to its nearest atom, an H", "isotope": "14N", "quadrupole_coupling_size_MHz": 4.77, "highest_NQR_line_MHz": 4.15}, "S": {"Vzz_1e21_V_per_m2": -31.7, "asymmetry": 0.55, "isotope": "33S", "quadrupole_coupling_size_MHz": 53.2, "highest_NQR_line_MHz": 27.9}}}, "structure": {"cell": {"a": 8.882, "b": 8.688, "c": 10.601, "alpha": 84.67, "beta": 73.25, "gamma": 63.49}, "sites": [["C", "2i", 0.0137, 0.1832, 0.3301], ["C", "2i", 0.0233, 0.3356, 0.2872], ["C", "2i", 0.113, 0.537, 0.7563], ["C", "2i", 0.1314, 0.84, 0.669], ["C", "2i", 0.1512, 0.7187, 0.2061], ["C", "2i", 0.1771, 0.7041, 0.3308], ["C", "2i", 0.1973, 0.0971, 0.9715], ["C", "2i", 0.235, 0.9584, 0.8921], ["C", "2i", 0.26, 0.5848, 0.1127], ["C", "2i", 0.2607, 0.5585, 0.7522], ["C", "2i", 0.2722, 0.7103, 0.7084], ["C", "2i", 0.3098, 0.174, 0.9467], ["C", "2i", 0.3093, 0.5571, 0.3622], ["C", "2i", 0.3855, 0.8945, 0.7859], ["C", "2i", 0.3925, 0.4375, 0.1441], ["C", "2i", 0.4186, 0.421, 0.2693], ["C", "2i", 0.4319, 0.7392, 0.6999], ["C", "2i", 0.4625, 0.1089, 0.8432], ["C", "2i", 0.5001, 0.9701, 0.7645], ["H", "2i", 0.0473, 0.833, 0.182], ["H", "2i", 0.1204, 0.081, 0.362], ["H", "2i", 0.0807, 0.1447, 0.0543], ["H", "2i", 0.1052, 0.4195, 0.7941], ["H", "2i", 0.1363, 0.3541, 0.2868], ["H", "2i", 0.0941, 0.8069, 0.4054], ["H", "2i", 0.1362, 0.9606, 0.6379], ["H", "2i", 0.1465, 0.899, 0.9137], ["H", "2i", 0.214, 0.3294, 0.5742], ["H", "2i", 0.2418, 0.5944, 0.0148], ["H", "2i", 0.2789, 0.2816, 1.0094], ["H", "2i", 0.3058, 0.1149, 0.5455], ["H", "2i", 0.3284, 0.5485, 0.4596], ["H", "2i", 0.3674, 0.4559, 0.7832], ["H", "2i", 0.3801, 0.0814, 0.3148], ["H", "2i", 0.4771, 0.3343, 0.0701], ["H", "2i", 0.4453, 0.8357, 0.1757], ["N", "2i", 0.305, 0.2285, 0.5115], ["S", "2i", 0.4923, 0.7833, 0.5189]], "relaxed_in": "r²SCAN+rVV10", "starting_structure": "a measured one from the Crystallography Open Database"}, "ground_state": {"method": "r²SCAN+rVV10", "program": "dft", "energy_above_hull_meV_per_atom": 176, "magnetic_order": "none"}, "notes_on_the_results": {"notes": ["By Löwdin's projections, N's p orbital along the axis of Vzz holds 1.77 electrons, and the two across it 1.25 each on average. These counts move charge from anions to cations, so they compare only between sites with like neighbours, and to about 0.03 electron. In our tests such counts followed large changes of a gradient, but not always those of about 10%.", "The remaining notes are on the crystal's structure and ground state.", "Its volume ends 7% smaller than in the measured structure from which it began. The calculation leaves out thermal and zero-point expansion."]}, "run_times": {"this_property": ["r²SCAN+rVV10 single point with electric field gradients (76 atoms, 75 k-points): 44 s on 16 vCPUs (Intel Xeon).", "r²SCAN+rVV10 single point (76 atoms, 75 k-points): 95 s on 16 vCPUs (Intel Xeon).", "Together these used 37 vCPU-minutes."]}}